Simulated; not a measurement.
{"formula": "Y2NiPdGa4", "space_group": "Amm2", "property": "relaxed structure and formation energy", "method": {"name": "r²SCAN", "program": "dft", "known_error": "On alloys and other crystals with few anions or none in our tests, it missed measured formation enthalpies by 0.05 eV per atom and volumes by 1.5% on average. Its competing phases and elements may have used any of our builds. Put on one zero, their energies agreed within 0.13 meV per atom in nine of ten, but about one magnetic run in fifty ended in another state."}, "notes": ["A learned potential took the relaxation's first steps, and DFT finished it. No distortion of lower symmetry was looked for, except any that an order of spins or orbitals brings, so the crystal may be unstable against one.", "The hull is built from a list of measured and predicted phases of these elements, in the same method. Most of those were relaxed by a learned potential and then loosely by DFT, which in a few left the potential's cell as it was.", "In our tests the cohesive energies of 22 transition metals missed by 0.4 eV per atom on average, and a compound carries its elements' errors in proportion.", "The states at the Fermi level are averaged over about 0.1 eV.", "A label such as Y1 counts that element's sites, in the structure's order.", "Our list of phases has no other structure of this formula, so none was compared."], "structure": {"cell": {"a": 6.609, "b": 4.26, "c": 10.072}, "sites": [["Y", "2a", 0, 0, 0], ["Y", "2b", 0.5, 0, 0.1603], ["Ni", "2a", 0, 0, 0.2853], ["Pd", "2b", 0.5, 0, 0.8738], ["Ga", "4c", 0.1892, 0, 0.7141], ["Ga", "4c", 0.2974, 0, 0.4426]], "relaxed_in": "r²SCAN", "before_relaxation": {"source": "a calculated one from the Open Quantum Materials Database", "space_group": "Amm2", "cell": {"a": 6.695, "b": 4.275, "c": 10.117}, "sites": [["Y", "2a", 0, 0, 0], ["Y", "2b", 0.5, 0, 0.1552], ["Ni", "2a", 0, 0, 0.2847], ["Pd", "2b", 0.5, 0, 0.8693], ["Ga", "4c", 0.1901, 0, 0.7127], ["Ga", "4c", 0.2963, 0, 0.4395]]}}, "values": {"formation_energy_eV_per_atom": -0.762, "energy_above_hull_meV_per_atom": 21, "cohesive_energy_eV_per_atom": 4.31, "band_gap_eV": 0.0, "states_at_fermi_level_per_eV_per_atom": 0.39, "unenhanced_sommerfeld_coefficient_mJ_per_K2_per_mol_of_atoms": 0.91, "density_g_per_cm3": 7.28, "volume_Å3_per_atom": 17.72, "magnetic_order": "none", "dimensions_of_bonding": 3, "is_polar": true, "nearest_neighbours_Å": {"Ga–Ga": 2.5, "Ni–Ga": 2.52, "Pd–Ga": 2.61, "Y–Ni": 2.87, "Y–Pd": 2.89}, "neighbours": {"Y1": "3 Ni (1 at 2.87 and 2 at 3.04 Å), 10 Ga (4 at 2.96, 2 at 3.14 and 4 at 3.28 Å), 2 Pd at 3.54 Å and 2 Y at 3.68 Å", "Y2": "3 Pd (1 at 2.89 and 2 at 3.03 Å), 10 Ga (4 at 3.01, 2 at 3.14 and 4 at 3.34 Å), 2 Ni at 3.54 Å and 2 Y at 3.68 Å", "Ni": "6 Ga (2 at 2.52 and 4 at 2.57 Å) and 3 Y (1 at 2.87 and 2 at 3.04 Å)", "Pd": "6 Ga at 2.61 Å and 3 Y (1 at 2.89 and 2 at 3.03 Å)", "Ga1": "2 Ga at 2.50 and 2.83 Å, 2 Ni at 2.57 Å, 1 Pd at 2.61 Å and 5 Y (2 at 3.01, 1 at 3.14 and 2 at 3.28 Å) [2 more Ga at 3.22 Å]", "Ga2": "1 Ni at 2.52 Å, 2 Pd at 2.61 Å, 2 Ga at 2.68 and 2.83 Å and 5 Y (2 at 2.96, 1 at 3.14 and 2 at 3.34 Å) [2 more Ga at 3.22 Å]"}, "lowest_mixture_of_other_formulas": [{"formula": "YNiGa2", "space_group": "Cmmm", "share_of_atoms": 0.5, "formation_energy_eV_per_atom": -0.708, "structure_is_by_analogy": true}, {"formula": "YPdGa2", "space_group": "Cmcm", "share_of_atoms": 0.5, "formation_energy_eV_per_atom": -0.857, "structure_is_from": "the Materials Project"}], "energy_above_that_mixture_meV_per_atom": 21}, "notes_on_the_results": {"notes": ["The formation energy is relative to hcp Y (ferromagnetic in r²SCAN, unlike the real metal; the moments lower that metal by about 40 meV per Y atom), ferromagnetic fcc Ni, fcc Pd (ferromagnetic in r²SCAN, unlike the real metal; the moments lower that metal by about 10 meV per Pd atom) and α-Ga.", "The YNiGa₂ in the mixture lies 14 meV per atom below a measured form, which is in space group Cmcm (COD 1523101).", "No lower state came from starting with parallel spins."]}, "run_times": {"relaxation_and_ground_state": ["The learned potential PET-OMat, first guess at the structure, which DFT may not use (8 atoms): 9 s on 4 vCPUs (AMD EPYC).", "r²SCAN single point, 5 runs (8 atoms): from 9 s (240 k-points, light settings) to 27 s (600 k-points) on 4 vCPUs (AMD EPYC), summing to 85 s.", "r²SCAN relaxation, 2 runs (8 atoms, 6 steps): 11 s (300 k-points) and 20 s (600 k-points) on 16 vCPUs (AMD EPYC).", "r²SCAN single point with band energies (8 atoms, 288 k-points, bands at 261 k-points): 18 s on 16 vCPUs (AMD EPYC).", "Together these used 19 vCPU-minutes."]}}